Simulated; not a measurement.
{"formula": "K2MnAuBr6", "space_group": "I4/m", "property": "refractive index and optical absorption", "method": {"name": "r²SCAN+U+rVV10 by independent particles, moved to HSE06's gap, without excitons, local fields, phonons or spin–orbit coupling", "program": "dft", "known_error": "We have no test on magnets, and in our tests on 54 other crystals with direct gaps over 1.2 eV, it missed the refractive index measured below the gap by 3% on average."}, "notes": ["In a magnet one shift for all transitions is crude, and those within an ion's own shell, which colour many such crystals, are missing. If p, d or f levels of Au form a band edge, spin–orbit coupling mixes them, which can brighten a weak or forbidden transition, though not one that parity forbids, and can shrink the spread between polarisations.", "HSE06 can hold up moments and open a false gap in a compound that is really a metal, as many with one d electron or a mixed valence are.", "The onsets share the error of HSE06's gap. In our tests on 44 magnetic insulators of 3d metals, HSE06 missed the measured gap, mostly an edge of absorption, by 0.7 eV on average, and was usually too wide.", "Coordinates of k are in the reciprocal axes of the conventional cell.", "The remaining notes are on the crystal's structure and ground state.", "r²SCAN+U+rVV10 can choose the wrong magnetic order, or give one to a crystal that really has none."], "caution": "Some of these results are doubtful; see the notes after them.", "values": {"refractive_index_at_long_wavelengths": 2.31, "electronic_permittivity": 5.32, "refractive_index_at_589_nm": 2.4, "refractive_index_at_589_nm_by_polarisation": {"across c": 2.64, "along c": 1.87}, "birefringence_at_long_wavelengths": 0.434, "birefringence_at_589_nm": 0.765, "abbe_number": null, "onset_of_direct_absorption_at_1_per_μm_eV": 1.11, "onset_above_band_gap_eV": 0.19, "onset_of_direct_absorption_at_10_per_μm_eV": 1.52, "direct_absorption_at_589_nm_per_μm": 22, "efficiency_of_an_ideal_solar_cell_0.5_μm_thick_by_direct_absorption_percent": 25.3}, "structure": {"cell": {"a": 7.188, "c": 11.51}, "sites": [["K", "4d", 0, 0.5, 0.25], ["Mn", "2a", 0, 0, 0], ["Au", "2b", 0, 0, 0.5], ["Br", "4e", 0, 0, 0.2239], ["Br", "8h", 0.1881, 0.3227, 0]], "relaxed_in": "r²SCAN+U+rVV10 (U = 1.7 eV on Mn)", "starting_structure": "a calculated one from the Alexandria database"}, "ground_state": {"method": "r²SCAN+U+rVV10", "program": "dft", "energy_above_hull_meV_per_atom": 68, "magnetic_order": "ferrimagnetic", "kind_of_order_is_decided_in_this_method": false}, "notes_on_the_results": {"notes": ["Every transition is moved up by 0.55 eV, which makes the least direct gap 1.11 eV, as in HSE06. The band gap in HSE06 is 0.92 eV, and without phonons nothing is absorbed between the two.", "The transition across r²SCAN+U+rVV10's least direct gap, at a point near k = (0.45, 0, 0.02), is weak: its Kane energy 2|p|²/m is 0.64 eV, as a mean over polarisations (0.96 across c and 0.00 along c). The first transition at that point whose mean Kane energy is 1 eV or more lies 0.98 eV higher.", "Some polarisation reaches 1 per μm at 1.11 eV, and at 1.40 eV all of them do, a spread of 0.29 eV. By axis, it is first reached at 1.11 eV across c and 1.40 eV along c.", "Up to 8 eV, the mean ε₂, smoothed by 0.1 eV, has peaks of 3.3 at 1.6 eV, 3.6 at 2.2 eV, 3.1 at 4.8 eV and 2.5 at 5.8 eV.", "Light of 589 nm lies above the direct gap, so the index there is the real part of a complex one, which we haven't tested and which can change fast with the wavelength. The mean index rises by 0.0227 from 656 to 486 nm, for an Abbe number of 60.1, which doesn't count, since the crystal absorbs at or near those wavelengths.", "Sunlight (AM1.5G) offers 51.9 mA/cm² above the band gap of 0.92 eV, of which a film 500 nm thick on a mirror, with no reflection at its front, absorbs 43.5 by direct transitions. With only the radiative loss of a perfect absorber with that gap, a film's efficiency would be 25.3%.", "The remaining notes are on the crystal's structure and ground state.", "The crystal's relaxation moved far from the starting structure.", "The crystal's relaxation began in space group P-1 with 10 atoms in the primitive cell, and ended within 0.03 Å of the higher symmetry of space group I4/m.", "The magnetic order is undecided, since the lowest states are too close to rank with confidence.", "The gap depends on the order: in r²SCAN+U+rVV10 and on the same k-points, another state, with opposed spins and no net moment, has a gap that is 0.15 eV wider.", "The crystal has moments on Au, which has no U, and in our tests on such compounds the gap in r²SCAN+U+rVV10 was typically a third of HSE06's."]}, "run_times": {"this_property": ["HSE06 single point with band energies, 2 runs (10 atoms, 3×3×3 k-mesh, bands at 14 k-points, spin-polarised): 34 to 53 s each on 16 vCPUs.", "PBEsol+U single point, 2 runs (10 atoms, 12 k-points, spin-polarised): 9 to 12 s each on 4 vCPUs (Intel Xeon).", "PBEsol+U search for the lowest filling of the orbitals (10 atoms, 12 k-points, spin-polarised, light settings): 13 s on 4 vCPUs (Intel Xeon).", "r²SCAN+U+rVV10 single point with independent-particle optics (10 atoms, 180 k-points, 90-point k-mesh for the optics, 107 bands, k·p interpolation between the k-points, spin-polarised): 78 s on 16 vCPUs (Intel Xeon).", "r²SCAN+U+rVV10 single point with independent-particle optics (10 atoms, 180 k-points, 1 k-point for the optics, 22 empty bands, spin-polarised): 54 s on 16 vCPUs (Intel Xeon).", "Together these used 61 vCPU-minutes."]}}